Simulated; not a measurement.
{"film": "amorphous Ga–Zn oxide (Ga:Zn = 2:1)", "defect": "two H in an oxygen vacancy", "method": "Plane-wave PAW DFT in VASP 6.6.1, with the potentials In_d, Ga_d_GW, Zn, O and H, at 450 eV, in a periodic amorphous cell of about 72 metal atoms, made self-consistent at the one k-point (¼, ¼, ¼). Each run begins with a rough one in PBEsol, which in a charged cell gives a BRMIX warning, as it starts from neutral atoms. Every run is a single point at a structure that r²SCAN relaxed in our DFT code, in a cell that a learned potential had quenched. A defect's structure is a minimum from a search about one site. It needn't be the lowest there, nor its charge the stable one. The cell has one defect for about 100 O, and a uniform background cancels any charge. Its O are matched to the perfect film's by the least movement, which also names any vacant site, and a distance from the defect is from the nearest of that site and its H. r²SCAN and LAK are meta-GGAs, and HSE06 is a screened hybrid. A shift is a core electron's binding energy, as XPS sees it, less its element's mean in the perfect cell. An initial-state shift has no hole, and is that of the depth of r²SCAN's 1s level, for the metals too. A shift with the hole comes from the cost in total energy of taking an electron from one atom's O 1s, In 3d, Ga 2p or Zn 2p shell and out of the cell, while the valence electrons relax, without spin, and the atoms and the other core electrons are held. That cost less the 1s level's depth is set against its mean over eight O, or two atoms of that metal, drawn at random from the perfect cell, and the difference is added to the initial-state shift. A defect's cell is aligned with the perfect one on the levels of the half of the atoms that lie furthest from the defect. The atoms described are any hydroxyl's O, the nearest metal to any H on metal and, where electrons are trapped, the nearby metal or pair of metals whose spheres gain most s electrons in r²SCAN. Beside an H, those must also match the metals that hold the electrons in our DFT code. If that leaves no O or no metal, the most changed one is added, which is that within 4 Å whose 1s level the defect moves most, up or down. In, Ga and Zn count as bonded to O within 2.65, 2.35 and 2.5 Å, and to H within 2.45, 2.2 and 2.25, and H to O within 1.3.", "film's_making": "The film is modelled by 8 cubic, periodic and stoichiometric cells of 168 atoms, with no surface and no hydrogen of their own. A learned potential cooled each from a melt, at 10 K/ps from 1,900 to 700 K, at no pressure. r²SCAN relaxed the cells to zero pressure, though a cube keeps a shear stress of about 1 GPa, and aged them: it put a vacancy (neutral, and +2) or a proton at each O, or a hydride beside each metal atom, relaxed, undid that and relaxed again, and kept any form that was over 0.04 eV lower with no O–O or metal–metal bond. A wider search can still find lower ones. A sputtered or ALD film isn't made so, and its structure may differ.", "known_errors": "An initial-state shift can have the wrong sign beside a defect: in our first 450 or so defects, r²SCAN's hole added 0.4 to 1.0 eV at a hydroxyl, and took 0.3 to 1.0 eV from a metal with trapped electrons, 0.2 ± 0.1 from a hydride's metal and 0.1 ± 0.2 from an O beside a vacancy. Beside a charged defect that was alone, with no free carriers, the shifts would be roughly 0.2 eV higher for each positive charge and lower for each negative one, which can be 100% of them, and that isn't added. The few drawn atoms leave the zero of the shifts with a hole unsure by about 0.04 eV, or 8% of a shift of 0.5 eV. In five defects' cells, a cutoff of 600 eV or four k-points moved r²SCAN's shifts by at most 0.01 eV, or 2% of their mean size. Between gases, such shifts were within about 5% of those of PySCF with all electrons, though each metal had only two or three gases. No larger cell was tried, and no second code has repeated a film.", "lab_check": "Against hydroxyls' measured O 1s shifts in eight crystalline hydroxides and oxyhydroxides, r²SCAN's were 14% (0.16 eV) off on average, mostly too small, which passes our bar of 25%. LAK's and HSE06's were 12% off. In amorphous InGaZnO₄, ZnGa₂O₄ and ZnAl₂O₄, seven separations of O 1s from a metal's line, less the same in that metal's own oxide, were 92% (0.23 eV) off in r²SCAN, which misses that bar, though the sources themselves scatter by 0.1 to 0.3 eV. The shifts of metal–metal bonds in GaSe and InSe had the right sign and were 33% too small, but are too few for a test. No shift at a vacancy or a hydride was checked.", "series": "XPS shifts: pairs of H in oxygen vacancies in amorphous Ga–Zn oxide (Ga:Zn = 2:1)", "cell": {"name": "cell 4, site 104", "atoms_with_no_defect": "Ga48 Zn24 O96", "side_Å": 12.8, "film's_density_g/cm³": 5.08}, "charge": "+2", "hydrogen_is": "one H on metal and a hydroxyl", "metals_about_the_vacant_site_in_the_perfect_film": "Ga2Zn", "atoms_within_4_Å_of_the_defect_or_described_below,_by_their_numbers_in_this_cell,_xyz_in_Å": "the vacant site: -0.13 -0.26 0.16; H 167: 0.00 0.00 0.00; H 168: 1.68 -0.45 -3.14; O 116: 0.96 -0.32 -2.52; Ga 47: 1.34 -0.79 -0.65; Ga 34: -1.32 1.08 -0.37; Ga 43: -0.58 0.45 -3.24; O 91: 2.07 0.84 -5.20; O 102: -1.81 0.21 -1.95; O 77: 1.76 -2.55 -4.87; O 87: 2.17 -0.81 1.60; O 117: -0.26 0.43 2.86; O 81: 2.81 0.29 -0.69; O 155: 3.67 -2.39 -2.46; O 99: -1.00 2.44 1.25; O 105: -0.88 -0.78 -4.52; O 106: 1.48 -2.60 -0.61; O 153: -2.90 0.71 0.57; Zn 68: 3.39 1.66 -1.92; Ga 4: -0.07 -2.49 -4.45; O 84: -0.80 2.67 -1.20; O 92: 4.65 0.45 -3.01; Zn 67: 4.02 0.58 -4.96; Ga 27: 1.44 2.41 -4.52; Zn 61: 0.94 -1.01 3.10; Ga 32: 2.98 0.77 1.07; O 140: 2.15 2.79 -2.87; Ga 24: 3.00 -3.43 -3.87; O 158: 1.97 2.12 1.77; Ga 13: 0.36 2.10 2.64; O 130: -0.40 2.15 -3.96; O 98: -0.57 -3.17 -2.88; Ga 40: 5.14 -1.34 -2.74; O 139: -2.64 -1.35 2.51; Ga 17: -3.63 -0.95 1.01; O 136: 0.04 -2.74 2.86; Ga 18: 0.63 -3.84 -1.70; O 163: -3.54 -1.94 -0.51; Ga 16: -2.74 2.03 1.86; Zn 70: -3.03 -1.26 -2.21; Zn 59: 1.17 0.54 5.85", "atoms": [{"line": "O 1s of atom 116", "is": "a hydroxyl's O", "neighbours_(and_how_many_O_each_metal_has)": "Ga at 1.87 Å (4 O), Ga at 1.96 Å (3 O); H at 0.969 Å", "from_the_defect_Å": 0.97, "in_the_perfect_film": "Ga at 1.80 Å (4 O), Ga at 1.85 Å (4 O), Zn at 2.07 Å (4 O)", "moved_from_there_Å": 0.3, "initial-state_shift_in_r²SCAN_eV": 1.13, "of_which_the_change_from_the_perfect_film_eV": 1.44, "shift_with_the_hole_eV": {"r²SCAN": 1.97, "LAK": 2.12, "HSE06": 2.01}}, {"line": "Ga 2p of atom 47", "is": "the nearest metal to an H on metal", "neighbours": "O at 1.81, 1.83 and 1.96 Å; H at 1.68 Å; nearest metal Ga at 2.85 Å", "from_the_defect_Å": 1.68, "in_the_perfect_film": "O at 1.83, 1.83, 1.85 and 1.87 Å; nearest metal Zn at 2.85 Å", "moved_from_there_Å": 0.26, "initial-state_shift_in_r²SCAN_eV": 0.69, "of_which_the_change_from_the_perfect_film_eV": 1.05, "shift_with_the_hole_eV": {"r²SCAN": 0.52, "LAK": 0.55, "HSE06": 0.55}}], "other_atoms_within_4_Å": {"columns": "the atom (and its neighbours), its distance from the defect in Å, its initial-state shift in r²SCAN, and the change in that from the perfect film, in eV", "rows": ["Ga 34 (4 O and 1 H, was 5 O) 1.75 0.79 0.74", "Ga 43 (4 O) 2.44 0.37 0.48", "O 91 (GaZn2) 2.46 -0.03 0.46", "O 102 (Ga2Zn) 2.67 0.23 0.40", "O 77 (Ga2Zn) 2.72 0.01 0.14", "O 87 (GaZn2) 2.76 -0.06 0.91", "O 117 (GaZn2) 2.78 -0.68 0.12", "O 81 (Ga2Zn) 2.80 -0.09 0.29", "O 155 (Ga2Zn) 2.86 0.03 0.15", "O 99 (Ga4) 2.92 0.53 0.31", "O 105 (Ga3) 2.93 0.28 0.10", "O 106 (Ga2Zn) 2.94 0.20 0.23", "O 153 (Ga3) 2.96 0.53 0.12", "Zn 68 (4 O) 2.98 0.10 0.13", "Ga 4 (4 O) 2.99 -0.27 0.00", "O 84 (Ga3) 3.03 0.17 0.20", "O 92 (GaZn3) 3.10 0.45 0.04", "Zn 67 (4 O) 3.13 0.04 0.20", "Ga 27 (4 O) 3.18 -0.07 0.10", "Zn 61 (4 O) 3.21 -0.25 0.61", "Ga 32 (4 O) 3.26 0.01 0.40", "O 140 (Ga2Zn) 3.28 0.06 -0.02", "Ga 24 (4 O) 3.33 0.23 0.07", "O 158 (Ga2Zn) 3.39 0.00 0.21", "Ga 13 (4 O) 3.39 -0.22 0.09", "O 130 (Ga3Zn) 3.43 0.87 0.16", "O 98 (Ga2) 3.54 -0.61 0.03", "Ga 40 (4 O) 3.59 -0.20 -0.05", "O 139 (Ga2Zn, was Ga2) 3.61 0.12 0.43", "Ga 17 (4 O) 3.67 0.17 0.22", "O 136 (Ga2Zn) 3.67 0.21 0.04", "Ga 18 (4 O) 3.83 -0.15 0.07", "O 163 (GaZn2) 3.86 -0.13 0.11", "Ga 16 (4 O) 3.87 0.34 0.14", "Zn 70 (3 O) 3.89 0.45 0.11", "Zn 59 (4 O) 3.96 -0.09 0.49"]}, "initial-state_shifts_in_r²SCAN_of_the_cell's_94_O_other_than_a_hydroxyl's": {"mean_change_from_the_perfect_film_of_the_20_within_4_Å_eV": 0.22, "greatest_eV": {"here": 0.95, "at_the_same_sites_in_the_perfect_film": 1.01}, "number_over_+0.8_eV": {"here": 3, "at_the_same_sites_in_the_perfect_film": 1}}, "rough_addition_to_the_shifts_beside_the_defect_if_it_were_alone,_with_no_background_or_free_carriers,_as_a_point_charge_in_the_film's_calculated_static_permittivity_eV": 0.51, "mean_seconds_for_one_hole_on_16_vCPUs,_with_the_last_two_starting_from_r²SCAN's_orbitals": {"the start in PBEsol": 283, "r²SCAN": 348, "LAK": 360, "HSE06": 2870}, "run_times": ["r²SCAN ground state, with core levels and field gradients, in VASP, 2 runs (168 to 169 atoms): 691 to 762 s each on 16 vCPUs (AMD EPYC).", "single points with a core hole in r²SCAN, then LAK, then HSE06, in VASP, 2 runs (169 atoms): 3,693 to 4,035 s each on 16 vCPUs (AMD EPYC, Intel Xeon).", "LAK ground state, with core levels and field gradients, in VASP (169 atoms): 526 s on 16 vCPUs (Intel Xeon).", "HSE06 ground state, with core levels and field gradients, in VASP (169 atoms): 2,636 s on 16 vCPUs (Intel Xeon)."]}